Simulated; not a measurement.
{"step": "H2* + Cl* → HCl* + H*", "face": "Ni(111)", "about": "Part of a network of reactions for the thermal atomic layer deposition of Ni on itself. The slab was cut from the crystal at rev-vdW-DF2's lattice (a = 3.497 Å), and is 6.1 Å thick, with its lowest 50% of atoms held. It's a magnet in rev-vdW-DF2, with up to 0.7 μB on an atom, and the learned potentials that proposed its structures take no spin. In rev-vdW-DF2's tests of this slab with Cl, CO and an adatom, a finer k-mesh than the energies' moved an energy of adsorption by up to 0.01 eV (0.8%), a wider cell (where the site was the same) by 0.007 eV (0.4%), and more held layers by 0.01 eV (0.6%), where the percentages are of those energies' mean size. r²SCAN+rVV10 makes the clean slab a stronger magnet than rev-vdW-DF2 does (0.81 μB an atom against 0.65), and can stand apart on it: counted from CH₄ and H₂, it puts a C atom 0.48 eV higher, against at most 0.13 on the pure metals without spin.", "method": "Plane-wave PAW DFT in our DFT code. rev-vdW-DF2 made the structures and vibrations, from starts that learned potentials proposed, and r²SCAN+rVV10, optB88-vdW and RPBE are single points on those structures. optB88-vdW is close kin to rev-vdW-DF2, so their agreement shows little, and RPBE has no dispersion, so it binds large fragments too weakly. A star marks what is adsorbed. Each fragment is alone in its cell on a clean face, where a film that grows is crowded and rough. Energies are electronic, with no zero-point energy unless they say so. The slab is Ni64, with its lowest 32 atoms held, in a cell of 0.85 nm² by 22.5 Å, with a dipole correction. Its k-mesh is 2×2 shifted for structures and 3×3 shifted for energies, which are extrapolated from a Gaussian smearing of 0.2 eV. Each energy had a search for lower electronic states. rev-vdW-DF2's also tested for a magnet, and the other methods have spin only where it found one. Reactants and products are each at their lowest found, and apart, from runs that aren't among those timed here. For a metal complex that any cycle doses, a whole silane, H2, O2, O3 and N2O, that is only among the forms in which it lands from the gas.", "search": "The learned potential PET-MAD began 36 scans and 80 guesses with the bonds half made, and refined the lowest.", "known_errors": ["Against 9 binding energies of H, O and small molecules on Ru, Rh and Ir, derived from measurements, the mean absolute error was 0.33 eV (29% of the mean size) in rev-vdW-DF2, 0.49 (43%) in r²SCAN+rVV10, 0.33 (29%) in optB88-vdW and 0.29 (25%) in RPBE. In rev-vdW-DF2, all of them were too strong. RPBE's error is mostly that of NH₃ and two alkanes, which it binds too weakly or not at all. In rev-vdW-DF2, 7 differences between them of over 0.2 eV (0.61 on average) were 25% off, and 100% had the right sign. So rev-vdW-DF2 missed our pass mark (0.2 eV and 25%, with differences under 50% off and 85% right in sign). Trends between faces are barely tested. No measured case had a halogen, a precursor or a large ligand, or was on Mo or a compound.", "A random 162 steps were searched again on PET-MAD alone, about three times as hard and from another seed. In rev-vdW-DF2 its top was over 0.1 eV lower (about 14% of a typical barrier) in 24, and that much higher in 11. Only 10 of the lower ones were converged saddles that lead to the products, and those were at most 0.5 eV lower.", "As a test of the program alone, VASP made r²SCAN+rVV10 single points on the same structures for 1099 steps of smaller fragments without spin. Its barriers differed from our DFT code's by a mean 0.004 eV (0.6% of their mean size), and by at most 0.03."], "outcome": "Its barrier is unknown, which doesn't show that the step is slow. The search with the potential found no path from these reactants to these products.", "reaction_energy_eV": {"rev-vdW-DF2": 0.87, "r²SCAN+rVV10": 1.11, "optB88-vdW": 0.84, "RPBE": 0.66, "range": "0.45 eV, 52% of their mean size (0.27 eV without RPBE)", "signs": "agree"}, "run_times": ["a search for a fragment's poses with the learned potential PET-MAD (66 atoms): 168 s on 16 vCPUs (Intel Xeon).", "a search for a step's saddles with the learned potential PET-MAD (67 atoms): 527 s on 16 vCPUs (AMD EPYC)."]}